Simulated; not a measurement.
{"formula": "Na2Se", "space_group": "Fm-3m", "property": "an insulator's optical gap, which is its quasiparticle gap less the exciton's binding", "method": {"name": "G₀W₀ with the Bethe–Salpeter equation, starting from the crystal as relaxed in r²SCAN+rVV10", "program": "dft", "as_run": ["Optical gap by G₀W₀ and the Bethe–Salpeter equation, in the DFT code, from r²SCAN's states on its structure from r²SCAN+rVV10. Spin–orbit coupling, phonons and the ions' screening are left out."], "by_quantity": ["optical gap: G₀W₀ and the Bethe–Salpeter equation, for the lowest exciton, which may be dark or indirect"], "in_general": "The lowest singlet exciton's binding energy is taken off G₀W₀'s gap from r²SCAN, which copper can make 1 eV too low. Spin–orbit coupling, phonons and the ions' screening are left out. The result missed 45 measured optical gaps above 3 eV by 0.4 eV on average, against HSE06's 0.8. It was 0.3 eV too high in d⁰ and f⁰ oxides under 5 eV, probably partly because our basis is incomplete, and averaged 0.3 too low above 5 eV. The DFT code calculates the quasiparticle levels and solves the equation. Our own scripts extrapolate both in k-points and basis, subtract the binding from the gap, and use the Wannier–Mott formula for an exciton that is too wide.", "caveats": ["No parameter was fitted to measurement, but r²SCAN is G₀W₀'s usual start here because it came nearest to measured gaps in tests, which may have included this crystal."]}, "notes": ["Optical gap by G₀W₀ and the Bethe–Salpeter equation, in the DFT code, from r²SCAN's states on its structure from r²SCAN+rVV10. Spin–orbit coupling, phonons and the ions' screening are left out."], "structure": {"cell": {"a": 6.751}, "sites": [["Na", "8c", 0.25, 0.25, 0.25], ["Se", "4a", 0, 0, 0]], "relaxed_in": "r²SCAN+rVV10", "starting_structure": "a measured one from the Crystallography Open Database"}, "values": {"optical_gap_by_G₀W₀_and_the_Bethe–Salpeter_equation_in_eV": 3.89, "energy_of_the_lowest_direct_exciton_by_G₀W₀_and_the_Bethe–Salpeter_equation_in_eV": 3.89, "excess_of_the_least_direct_gap_over_the_band_gap_by_G₀W₀_before_the_exciton_in_eV": 0, "binding_energy_of_the_exciton_that_the_optical_gap_counts_in_eV": 0.33, "band_gap_by_G₀W₀_before_the_exciton_in_eV": 4.22, "is_found_to_have_a_dark_or_weak_lowest_exciton_with_no_bright_line_within_0.4_eV_(counted_as_no_if_its_brightness_isn't_calculated)": false}, "notes_on_the_results": {"notes": ["Band gap by G₀W₀: 4.22 eV, direct, at Γ. Other k-points, in another valley or along a flat band, lie so near an edge in energy that whether the gap is direct is too close to tell. Taken at face value, the valence band is 0.02 eV lower at a point near k = (0.22, 0.22, 0) than at Γ. Here k is in the reciprocal axes of the conventional cell.", "On r²SCAN's bands, all moved by one shift, the equation binds the lowest singlet exciton by 0.33 eV below the least direct gap, with an electronic permittivity of 3.11 in the random-phase approximation, after numerical corrections to the 0.36 and 0.34 eV that meshes of 1000 and 2197 k-points give. On G₀W₀'s own levels, by a run on a coarse mesh, that becomes 0.33 eV.", "The lowest singlet (3 states alike) is bright.", "Optical gap: 3.89 eV, with a numerical error of about 0.07 eV."], "on_the_method": {"uncertainty_of_the_calculation": {"optical gap": "0.07 eV"}}}, "run_times": {"this_calculation": ["G₀W₀@r²SCAN quasiparticle energies with their ground state, 6 runs (3 atoms): from 3 s (2×2×2 k-mesh, 192 bands, 100 eV screening cutoff) to 2.4 min (2×2×2 k-mesh, 1,414 bands, 400 eV screening cutoff) on 4 vCPUs, summing to 3.6 min.", "r²SCAN+rVV10 single point with band energies (3 atoms, 5×5×5 k-mesh, bands at 7 k-points): 3 s on 4 vCPUs (Intel Xeon).", "r²SCAN single point, 2 runs (3 atoms): 1 s (5×5×5 k-mesh) and 2 s (8×8×8 k-mesh) on 4 vCPUs.", "r²SCAN single point with band energies, 4 runs (3 atoms): from 2 s (5×5×5 k-mesh, bands at 47 k-points) to 4 s (8×8×8 k-mesh, bands at 53 k-points) on 4 vCPUs (Intel Xeon), summing to 10 s.", "r²SCAN DFPT permittivity and Born charges with their ground state (3 atoms, 7×7×7 k-mesh, 8×8×8 k-mesh for the field's response in a reduced basis, 12×12×12 k-mesh for the sum of the electric susceptibility): 53 s on 4 vCPUs (Intel Xeon).", "BSE@r²SCAN singlet and triplet excitons with their ground state and RPA screening, 5 runs (3 atoms): from 3 s (4×4×4 k-mesh, 3 valence and 1 conduction band, 62 empty bands in the screening, 50 eV screening cutoff) to 3.4 min (10×10×10 k-mesh, 3 valence and 1 conduction band, 62 empty bands in the screening, 50 eV screening cutoff) on 16 vCPUs, summing to 6.6 min.", "BSE@G₀W₀@r²SCAN singlet exciton with its quasiparticle energies and ground state (3 atoms, 4×4×4 k-mesh, 3 valence and 1 conduction band, 175 empty bands in the screening, 100 eV screening cutoff): 5 s on 16 vCPUs (AMD EPYC).", "Together these used 2.1 vCPU-hours."]}}